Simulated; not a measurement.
{"material": "amorphous SiO₂/largely crystalline HfO₂ with an oxide layer of 75% Y and 25% La", "family": "dipole layers between amorphous silica and largely crystalline hafnia", "design": {"dopant": "Y", "codopant": "La", "share": 25}, "added_cations_1e14_per_cm2": {"La": 1.81, "Y": 5.44}, "method": "Learned potentials made this structure. NEP89 quenched the two films, and PET-MAD relaxed them, and then, with every mass set to 25 u, melted the middle of the stack at 5000 K, held it at 3200 K for 4.5 ps, cooled it to 1400 K in 9 ps and then to 100 K, and relaxed it. r²SCAN at 500 eV (PAW, Γ point, dipole correction) then relaxed it for up to 12 steps, towards 0.12 eV/Å. Atoms tagged 0 stayed where the potentials put them, and those tagged 2 moved as one body. The undoped stacks' and crystalline oxides' values were calculated beforehand in the DFT code, with the same PAW files. A threshold shift is the vacuum step of a blank, which is the same stack with a layer of HfO₂, less this stack's.", "check_against_measurements": "This method missed its check: for six elements, differences between mean shifts were 0.32 V off, where 0.25 was allowed and predicting no change gives 0.44. That supports a large change's direction, and not its size. The other quantities are unchecked. Measured with Y alone, in other stacks: −0.14 V for 0.1 nm of its oxide, and −0.22 V for 0.7 nm (Zheng et al., IEEE Transactions on Electron Devices, 2022).", "limits": "There is no silicon channel, gate metal or fixed charge, and the layer was put at the interface by hand. The potentials have no explicit long-range electrostatics. PET-MAD's energies favour large dipoles more than r²SCAN's do, so it probably exaggerates differences between layers. The slab's free faces can set its gap. The melt's height is fixed by an assumed volume for each oxide, which the added thickness mostly repeats.", "note": "This is one small glass. Its step scatters from glass to glass by 0.6 to 1.2 V, depending on the layer, so only the mean of many is a prediction. A state's shares are as the DFT code divides it among the atoms, and another division would give other shares.", "zero_of_the_shifts": "The blank only adds HfO₂ to HfO₂, which should shift nothing, yet its vacuum step lies 0.26 ± 0.05 V from that of the stack with no layer, for an unknown cause. So the zero of these shifts is unsure by about that much, and those from the blank were mostly more negative than the measured ones.", "threshold_shift_of_all_cells_V": {"mean": -0.357, "standard_error": 0.072, "cells": 128, "mean_from_the_stack_with_no_layer": -0.092}, "r2SCAN": {"vacuum_step_hafnia_less_silica_eV": 0.188, "slab_gap_eV": 3.952, "highest_filled_state_shares": {"O": 0.96, "Si": 0.0, "Hf": 0.04, "Y": 0.0, "La": 0.0}, "lowest_empty_state_shares": {"O": 0.57, "Si": 0.14, "Hf": 0.02, "Y": 0.04, "La": 0.24}, "threshold_shift_V": -1.104, "largest_force_left_eV_per_angstrom": 0.104, "dopants": {"La": {"effective_coordination_number": 4.33, "oxygen_bond_angstrom": 2.363, "share_of_its_oxygens_on_Si": 0.73, "share_of_its_oxygens_on_Hf": 0.45}, "Y": {"effective_coordination_number": 5.13, "oxygen_bond_angstrom": 2.246, "share_of_its_oxygens_on_Si": 0.48, "share_of_its_oxygens_on_Hf": 0.69}}, "Si_O_Si_bridges": 40, "oxygens_on_one_Si": 16, "O_O_bonds": 0}, "structure_from_the_learned_potentials": {"cell_angstrom": [10.5, 10.5, 30.0], "elements": "O O O O O O O O O O Si O O Si O Si O Si Si Si O O Si O Si Si O O O O O O O O O Si Si Si Si O O O O Si Si Si Si O O O O O O Si O Si Si Si O Si Si O O O Si O O O O O O O O O Hf O O Hf O O O O Hf Hf O Hf Hf O O O O O O O Hf Hf Hf O O O Hf O O O O Hf O O O O O Hf Hf O O O O Hf O O O Hf Hf O O Hf Hf O O O Hf O Hf O O Hf Hf O Hf O Hf O O O O O O O Y Y Y Y O O La Y O O O La O O O Y", "tags": "11111101011001100110110011000111111010000000110010101101010001010100000021221212222211112112111112211221111222121222221121212211222221111121221111111111111111111111", "positions_angstrom": [[6.057, 4.302, 12.718], [3.52, 3.956, 12.705], [9.394, 9.825, 11.187], [1.459, 2.691, 11.979], [9.903, 3.393, 10.465], [1.187, 5.12, 13.068], [4.453, 9.65, 7.081], [9.145, 1.405, 12.852], [8.537, 1.467, 6.632], [0.722, 10.082, 13.162], [4.696, 5.103, 12.424], [7.376, 3.233, 5.319], [0.946, 4.693, 7.321], [3.287, 6.397, 16.183], [5.69, 0.158, 10.918], [6.876, 3.673, 9.243], [5.668, 2.308, 6.844], [6.058, 0.06, 14.557], [0.74, 2.422, 10.544], [7.638, 4.477, 6.36], [7.639, 4.619, 10.306], [6.966, 2.116, 9.748], [7.037, 1.801, 6.104], [3.736, 7.984, 9.14], [10.106, 5.623, 13.005], [10.26, 10.255, 9.906], [4.227, 7.091, 6.733], [0.634, 2.072, 6.913], [2.06, 8.692, 7.214], [8.182, 7.064, 15.225], [2.73, 7.163, 17.525], [4.422, 5.754, 10.858], [7.25, 1.131, 14.756], [0.878, 0.787, 10.548], [8.787, 9.302, 13.688], [10.15, 5.696, 7.345], [9.31, 8.088, 14.62], [1.544, 3.213, 7.65], [5.978, 0.838, 9.491], [6.539, 0.26, 5.727], [0.088, 8.867, 9.047], [5.784, 6.479, 8.71], [7.687, 3.846, 7.858], [4.573, 2.698, 7.97], [5.205, 9.457, 11.902], [4.87, 7.043, 9.952], [0.469, 8.68, 7.465], [9.09, 5.178, 6.22], [5.488, 8.088, 11.048], [5.279, 3.87, 8.885], [6.105, 9.593, 13.254], [10.352, 9.984, 6.689], [2.673, 8.069, 20.486], [9.645, 10.377, 12.762], [9.738, 0.863, 8.819], [2.002, 3.7, 13.136], [5.798, 6.813, 7.102], [9.249, 4.88, 10.202], [4.536, 1.378, 8.926], [9.944, 0.983, 7.219], [3.575, 8.362, 7.551], [5.869, 9.78, 16.023], [6.461, 5.6, 6.273], [0.462, 8.247, 18.738], [6.073, 9.755, 6.944], [4.66, 0.948, 14.498], [9.519, 5.755, 8.838], [6.605, 8.215, 6.792], [3.15, 3.108, 7.309], [6.627, 10.364, 8.36], [1.504, 2.949, 9.238], [10.481, 7.232, 6.948], [4.67, 1.414, 22.863], [8.467, 3.042, 18.702], [1.168, 8.135, 24.253], [1.165, 9.389, 22.67], [10.176, 8.613, 15.837], [6.417, 5.55, 23.152], [3.127, 2.279, 17.25], [1.17, 6.664, 22.865], [6.416, 4.176, 24.623], [8.164, 9.391, 22.67], [9.917, 5.552, 23.153], [4.67, 2.883, 24.254], [6.503, 5.202, 20.998], [1.157, 4.139, 20.513], [9.963, 1.608, 19.142], [9.693, 5.339, 20.876], [8.167, 6.666, 22.863], [9.982, 2.841, 20.763], [7.917, 8.014, 19.312], [1.171, 4.138, 22.673], [6.359, 2.689, 20.49], [4.037, 0.004, 18.519], [9.724, 6.813, 19.404], [1.031, 9.267, 20.49], [4.305, 0.639, 16.63], [2.919, 1.736, 24.68], [2.917, 4.177, 24.631], [7.471, 3.752, 15.779], [8.047, 3.795, 20.565], [9.913, 1.737, 24.68], [2.919, 6.987, 24.681], [8.442, 0.299, 18.729], [1.832, 2.8, 14.49], [1.226, 3.148, 16.59], [10.281, 7.116, 13.627], [6.417, 9.427, 24.628], [8.168, 1.419, 22.854], [4.668, 6.666, 22.861], [2.853, 4.81, 16.187], [9.915, 0.301, 23.154], [4.866, 3.93, 20.636], [6.416, 6.985, 24.68], [9.917, 6.987, 24.679], [4.674, 9.39, 22.668], [4.665, 4.138, 22.672], [2.917, 0.301, 23.153], [2.772, 0.168, 20.941], [1.167, 2.924, 18.773], [1.167, 1.414, 22.87], [2.706, 1.413, 19.244], [4.669, 8.135, 24.253], [4.461, 4.779, 18.833], [2.918, 9.428, 24.622], [8.168, 2.885, 24.249], [3.204, 6.506, 19.386], [0.1, 4.71, 16.289], [8.168, 4.143, 22.667], [6.422, 1.734, 24.677], [8.167, 8.136, 24.254], [9.916, 4.179, 24.624], [6.42, 0.298, 23.152], [2.998, 5.317, 21.064], [9.872, 8.142, 20.958], [8.759, 5.244, 16.032], [8.263, 9.588, 20.455], [1.118, 0.23, 18.864], [1.168, 2.887, 24.257], [10.201, 1.887, 16.895], [2.918, 5.549, 23.157], [9.912, 9.428, 24.625], [9.966, 0.224, 20.922], [4.963, 7.594, 19.154], [3.033, 2.866, 20.542], [5.698, 2.014, 17.116], [3.644, 9.564, 12.394], [9.734, 5.802, 11.44], [7.831, 1.733, 16.932], [4.58, 9.335, 20.426], [4.83, 4.0, 16.865], [7.669, 2.972, 13.513], [1.159, 5.701, 19.267], [4.231, 6.362, 13.318], [6.556, 7.684, 17.477], [1.418, 8.909, 16.892], [6.479, 10.28, 20.993], [8.474, 6.005, 17.849], [2.549, 7.436, 15.155], [2.402, 7.563, 12.971], [9.132, 4.665, 13.823], [4.924, 6.262, 16.331], [2.558, 10.458, 15.777], [2.499, 0.656, 13.708]]}, "structure_after_r2SCAN": {"cell_angstrom": [10.5, 10.5, 30.0], "elements": "O O O O O O O O O O Si O O Si O Si O Si Si Si O O Si O Si Si O O O O O O O O O Si Si Si Si O O O O Si Si Si Si O O O O O O Si O Si Si Si O Si Si O O O Si O O O O O O O O O Hf O O Hf O O O O Hf Hf O Hf Hf O O O O O O O Hf Hf Hf O O O Hf O O O O Hf O O O O O Hf Hf O O O O Hf O O O Hf Hf O O Hf Hf O O O Hf O Hf O O Hf Hf O Hf O Hf O O O O O O O Y Y Y Y O O La Y O O O La O O O Y", "tags": "11111101011001100110110011000111111010000000110010101101010001010100000021221212222211112112111112211221111222121222221121212211222221111121221111111111111111111111", "positions_angstrom": [[5.958, 4.477, 12.653], [3.443, 4.058, 12.652], [9.326, 9.858, 11.13], [1.451, 2.733, 11.927], [9.885, 3.421, 10.43], [1.097, 5.234, 12.933], [4.453, 9.65, 7.081], [9.131, 1.509, 12.723], [8.537, 1.467, 6.632], [0.63, 10.096, 13.077], [4.577, 5.232, 12.366], [7.376, 3.233, 5.319], [0.946, 4.693, 7.321], [3.119, 6.728, 15.851], [5.708, 0.163, 10.908], [6.876, 3.673, 9.243], [5.668, 2.308, 6.844], [5.902, 0.229, 14.423], [0.702, 2.431, 10.524], [7.638, 4.477, 6.36], [7.617, 4.622, 10.308], [6.971, 2.116, 9.733], [7.037, 1.801, 6.104], [3.736, 7.984, 9.14], [10.016, 5.724, 12.944], [10.245, 10.26, 9.896], [4.227, 7.091, 6.733], [0.634, 2.072, 6.913], [2.06, 8.692, 7.214], [7.969, 7.158, 15.004], [2.552, 7.479, 17.199], [4.342, 5.778, 10.772], [7.099, 1.301, 14.545], [0.874, 0.789, 10.537], [8.642, 9.425, 13.572], [10.15, 5.696, 7.345], [9.126, 8.184, 14.482], [1.544, 3.213, 7.65], [5.978, 0.838, 9.491], [6.539, 0.26, 5.727], [0.088, 8.867, 9.047], [5.784, 6.479, 8.71], [7.687, 3.846, 7.858], [4.573, 2.698, 7.97], [5.14, 9.469, 11.855], [4.866, 7.059, 9.94], [0.469, 8.68, 7.465], [9.09, 5.178, 6.22], [5.496, 8.098, 11.023], [5.279, 3.87, 8.885], [5.953, 9.608, 13.25], [10.352, 9.984, 6.689], [2.486, 8.52, 20.196], [9.561, 10.466, 12.689], [9.738, 0.863, 8.819], [1.922, 3.832, 13.056], [5.798, 6.813, 7.102], [9.221, 4.898, 10.193], [4.536, 1.378, 8.926], [9.944, 0.983, 7.219], [3.575, 8.362, 7.551], [5.704, 10.077, 15.935], [6.461, 5.6, 6.273], [0.345, 8.682, 18.48], [6.073, 9.755, 6.944], [4.508, 1.095, 14.253], [9.519, 5.755, 8.838], [6.605, 8.215, 6.792], [3.15, 3.108, 7.309], [6.627, 10.364, 8.36], [1.504, 2.949, 9.238], [10.481, 7.232, 6.948], [4.478, 1.912, 22.569], [8.276, 3.465, 18.398], [0.976, 8.633, 23.959], [0.973, 9.887, 22.376], [9.906, 8.704, 15.753], [6.225, 6.049, 22.858], [2.95, 2.65, 17.013], [0.978, 7.162, 22.571], [6.224, 4.674, 24.329], [7.972, 9.889, 22.376], [9.725, 6.05, 22.859], [4.478, 3.382, 23.96], [6.3, 5.703, 20.689], [0.968, 4.597, 20.237], [9.767, 2.056, 18.907], [9.521, 5.83, 20.607], [7.975, 7.165, 22.569], [9.773, 3.335, 20.487], [7.773, 8.469, 19.001], [0.979, 4.636, 22.379], [6.185, 3.189, 20.18], [3.843, 0.404, 18.292], [9.559, 7.281, 19.141], [0.864, 9.735, 20.216], [4.102, 0.992, 16.419], [2.727, 2.234, 24.386], [2.725, 4.675, 24.337], [7.273, 3.973, 15.556], [7.856, 4.315, 20.249], [9.721, 2.235, 24.386], [2.727, 7.486, 24.387], [8.269, 0.723, 18.476], [1.684, 2.951, 14.386], [1.036, 3.472, 16.379], [10.142, 7.236, 13.516], [6.225, 9.926, 24.334], [7.976, 1.917, 22.56], [4.476, 7.164, 22.567], [2.681, 5.147, 15.819], [9.723, 0.799, 22.86], [4.679, 4.406, 20.354], [6.224, 7.483, 24.386], [9.725, 7.485, 24.385], [4.482, 9.888, 22.374], [4.473, 4.637, 22.378], [2.725, 0.8, 22.859], [2.602, 0.621, 20.678], [0.981, 3.346, 18.521], [0.975, 1.912, 22.576], [2.526, 1.844, 19.005], [4.477, 8.633, 23.958], [4.259, 5.207, 18.529], [2.726, 9.926, 24.328], [7.976, 3.383, 23.955], [2.999, 6.95, 19.097], [-0.056, 5.056, 16.091], [7.976, 4.641, 22.373], [6.23, 2.232, 24.383], [7.975, 8.634, 23.96], [9.724, 4.677, 24.33], [6.228, 0.797, 22.858], [2.813, 5.783, 20.768], [9.7, 8.607, 20.679], [8.561, 5.428, 15.947], [8.078, 10.031, 20.182], [0.929, 0.696, 18.63], [0.976, 3.385, 23.963], [9.991, 2.257, 16.643], [2.726, 6.047, 22.863], [9.72, 9.926, 24.331], [9.765, 0.697, 20.648], [4.758, 8.012, 18.874], [2.855, 3.326, 20.269], [5.49, 2.363, 16.832], [3.552, 9.636, 12.187], [9.668, 5.891, 11.37], [7.611, 2.01, 16.738], [4.404, 9.754, 20.16], [4.633, 4.351, 16.589], [7.561, 3.131, 13.377], [0.966, 6.13, 18.981], [4.03, 6.511, 13.17], [6.357, 7.964, 17.245], [1.235, 9.199, 16.586], [6.294, 10.734, 20.682], [8.261, 6.293, 17.71], [2.383, 7.803, 14.847], [2.194, 7.716, 12.678], [9.046, 4.752, 13.722], [4.748, 6.604, 16.02], [2.354, 10.802, 15.583], [2.372, 0.813, 13.487]]}, "run_times": ["melt and quench of 2 cells with the learned potential PET-MAD, 64 runs (164 atoms): 2,254 to 5,238 s each on 4 vCPUs (AMD EPYC, Intel Xeon).", "r²SCAN relaxation, 128 runs (164 atoms): 128 to 759 s each on 16 vCPUs (AMD EPYC, Intel Xeon).", "HSE06 single point, 4 runs (164 atoms): 476 to 512 s each on 16 vCPUs (AMD EPYC)."]}